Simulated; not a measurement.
{"formula": "In2S3", "space_group": "Cmc2_1", "property": "phonon spectrum", "method": {"name": "harmonic phonons by finite displacements in r²SCAN+rVV10", "program": "The DFT code for the forces and phonopy 4.13 for the interpolation, with our own scripts for the force constants and sums", "known_error": "In our tests of r²SCAN on insulators without moments, the highest optical frequency at Γ, without any longitudinal shift, was typically 1.3% from the measured one (91 crystals) and the entropy at 298 K 1.2% (62), with nine in ten within about 6 and 4%, but one soft polar mode was 30% too low."}, "notes": ["The force constants are from frozen waves at 12 distinct wavevectors, on a superlattice that is at least 12 Å across.", "The LO–TO splitting is from Born charges and ε∞ found by perturbation theory with r²SCAN.", "The optical frequencies at Γ are without the shift of the longitudinal modes.", "The sums over the modes are given whether or not the crystal survives to each temperature, and leave out anharmonicity and thermal expansion.", "An instability between the calculated wavevectors could be missed, as could a weak one to a uniform strain.", "The Debye temperature is that of a Debye spectrum with the same mean frequency, and can lie far from the usual one, which rests on the sound waves.", "The dispersion's lines are in the reciprocal axes of the conventional cell, and run from Γ up to the wave that doubles the primitive cell. A point with * is interpolated, which is least sure for the lowest branches, and can make a real mode imaginary. At ζ = 0 the longitudinal modes have their shift for that direction.", "Wavevectors q are in the reciprocal axes of the conventional cell. After ≡ comes the shortest equivalent one.", "The remaining notes are on the crystal's structure and ground state.", "The gap in r²SCAN+rVV10 is typically 20 to 30% too narrow, by our tests."], "caution": "Some of these results are doubtful; see the notes after them.", "structure": {"cell": {"a": 3.947, "b": 18.92, "c": 6.377}, "sites": [["In", "4a", 0, 0.1125, 0], ["In", "4a", 0, 0.3326, 0.0503], ["S", "4a", 0, 0.1019, 0.3769], ["S", "4a", 0, 0.2262, 0.7887], ["S", "4a", 0, 0.4382, 0.3229]], "relaxed_in": "r²SCAN+rVV10", "starting_structure": "a calculated one from the Alexandria database"}, "values": {"has_imaginary_modes": null, "highest_frequency_cm-1": 381, "optical_frequencies_at_gamma_cm-1": [41, 43, 49, 71, 78, 78, 106, 112, 157, 161, 173, 184, 199, 211, 221, 236, 243, 244, 257, 287, 291, 308, 310, 314, 315, 360, 360], "highest_longitudinal_frequency_at_gamma_cm-1": 381, "frequencies_at_zone_boundary_cm-1": {"q = (1, 0, 0) ≡ (0, 1, 0)": [10, 27, 33, 36, 47, 50, 74, 75, 77, 99, 116, 154, 161, 174, 190, 198, 209, 236, 239, 241, 242, 261, 291, 293, 309, 314, 315, 333, 360, 361], "q = (0, 0, 1/2)": [39, 39, 46, 46, 74, 74, 75, 75, 104, 104, 129, 129, 168, 168, 195, 195, 226, 226, 242, 242, 250, 250, 292, 292, 312, 312, 314, 314, 373, 373], "q = (1, 0, 1/2) ≡ (0, 1, 1/2)": [46, 46, 49, 49, 71, 71, 74, 74, 103, 103, 130, 130, 168, 168, 199, 199, 229, 229, 242, 242, 243, 243, 295, 295, 313, 313, 314, 314, 372, 372], "q = (1/2, 1/2, 1/2)": [51, 51, 64, 64, 73, 73, 88, 88, 121, 121, 125, 125, 181, 181, 216, 216, 223, 223, 251, 251, 269, 269, 291, 291, 301, 301, 338, 338, 359, 359], "q = (1/2, 1/2, 0)": [52, 52, 65, 65, 88, 88, 99, 100, 107, 109, 137, 137, 196, 201, 211, 214, 230, 230, 242, 243, 263, 264, 290, 292, 295, 297, 333, 336, 370, 372]}, "dispersion_cm-1": {"(ζ, 0, 0)": {"ζ = 0": [0, 0, 0, 41, 43, 49, 71, 78, 78, 106, 112, 157, 173, 177, 184, 199, 211, 221, 243, 244, 257, 275, 287, 291, 308, 310, 314, 347, 360, 360], "ζ = 1/2*": [52, 53, 63, 66, 88, 88, 99, 100, 107, 109, 136, 138, 198, 198, 213, 213, 230, 231, 242, 243, 263, 264, 290, 291, 295, 297, 333, 336, 371, 372], "ζ = 1": [10, 27, 33, 36, 47, 50, 74, 75, 77, 99, 116, 154, 161, 174, 190, 198, 209, 236, 239, 241, 242, 261, 291, 293, 309, 314, 315, 333, 360, 361]}, "(0, ζ, 0)": {"ζ = 0": [0, 0, 0, 41, 43, 49, 71, 78, 79, 106, 112, 159, 161, 173, 184, 199, 211, 234, 236, 243, 244, 260, 291, 294, 308, 314, 315, 333, 360, 361], "ζ = 1/2*": [7, 18, 24, 37, 46, 48, 72, 77, 77, 103, 114, 157, 161, 174, 187, 198, 210, 235, 237, 242, 242, 260, 291, 293, 309, 313, 316, 333, 360, 361], "ζ = 1": [10, 27, 33, 36, 47, 50, 74, 75, 77, 99, 116, 154, 161, 174, 190, 198, 209, 236, 239, 241, 242, 261, 291, 293, 309, 314, 315, 333, 360, 361]}, "(0, 0, ζ)": {"ζ = 0": [0, 0, 0, 41, 43, 49, 71, 78, 78, 106, 117, 157, 161, 173, 184, 211, 216, 221, 236, 244, 257, 272, 287, 295, 310, 314, 315, 315, 360, 381], "ζ = 1/4*": [20, 29, 40, 47, 63, 67, 71, 78, 88, 93, 121, 150, 163, 172, 189, 206, 217, 227, 238, 244, 252, 264, 286, 296, 310, 314, 315, 315, 366, 379], "ζ = 1/2": [39, 39, 46, 46, 74, 74, 75, 75, 104, 104, 129, 129, 168, 168, 195, 195, 226, 226, 242, 242, 250, 250, 292, 292, 312, 312, 314, 314, 373, 373]}}, "density_of_states": {"bin_width_cm-1": 20, "percent_of_modes": [0, 2, 8, 10, 8, 6, 5, 1, 2, 6, 8, 6, 6, 5, 8, 6, 6, 0, 7]}, "mean_frequency_cm-1": 193, "mean_frequency_by_element_cm-1": {"In": 119, "S": 243}, "debye_temperature_of_the_mean_frequency_K": 371, "widest_gap_cm-1": 12, "branch_groups": [{"branches": 22, "range_cm-1": [0, 275], "kinetic_energy_percent": {"In": 50, "S": 50}}, {"branches": 6, "range_cm-1": [282, 347], "kinetic_energy_percent": {"S": 87, "In": 13}}, {"branches": 2, "range_cm-1": [359, 381], "kinetic_energy_percent": {"S": 88, "In": 12}}], "zero_point_energy_meV_per_atom": 36.0, "vibrational_free_energy_meV_per_atom": {"50 K": 35, "100 K": 31, "200 K": 12, "298 K": -16, "600 K": -147, "1000 K": -379}, "vibrational_entropy_J_per_K_mol_atoms": {"50 K": 4.4, "100 K": 11.6, "200 K": 23.8, "298 K": 32.5, "600 K": 49.1, "1000 K": 61.7}, "isochoric_heat_capacity_J_per_K_mol_atoms": {"50 K": 7.1, "100 K": 14.0, "200 K": 20.7, "298 K": 22.8, "600 K": 24.4, "1000 K": 24.7}, "isochoric_specific_heat_at_298_K_J_per_g_K": 0.35, "mean_on_site_force_constant_N_per_m": {"In": 142, "S": 125}, "rms_displacement_along_one_axis_at_298_K_Å": null, "rms_displacement_along_one_axis_at_0_K_Å": null, "rms_displacement_by_axis_at_298_K_Å": null}, "measured": ["Measured on In2S3 (SOL-A): heat capacity 28.195 cal/(mol K), or 23.594 J/(K·mol of atoms) (298 K).", "Measured on In2S3 (I41/amd): heat capacity 118 J/(mol K) (298.15 K, evaluated compilation).", "Measured on In2S3 (beta, I41/amd): highest zone-centre phonon 368 cm⁻¹ (300 K, Raman).", "Measured on In2S3 (tetragonal defect spinel, I41/amd): highest zone-centre phonon 367 cm⁻¹ (Raman scattering).", "Measured on In2S3 (I41/amd): standard entropy 163.6 J/(mol K) (298.15 K).", "Measured on In2S3 (SOL-A): standard entropy 32.7 J/(K·mol of atoms) (298 K).", "Measured on In2S3 (SOL-A): standard entropy 39.1 cal/(mol K) (298 K)."], "ground_state": {"method": "r²SCAN+rVV10", "program": "dft", "energy_above_hull_meV_per_atom": 20, "magnetic_order": "none"}, "notes_on_the_results": {"notes": ["The zone's boundary is listed only where a wave doubles the cell. The softest mode there has 71% of its kinetic energy on In and 29% on S, and moves the atoms mostly along c.", "A mode at Γ or on the zone's boundary is too soft, beside the calculation's noise, to be sure of its frequency or that it's real, so the displacements are unsettled and may be far off, and the sums at 50 to 200 K are less sure than the rest.", "The remaining notes are on the crystal's structure and ground state.", "The crystal lies 20 meV per atom above another structure of this formula, a measured one (COD 4000813) in space group I4_1/amd."]}, "run_times": {"this_property": ["r²SCAN+rVV10 single point (10 atoms, 192 k-points): 52 s on 4 vCPUs (Intel Xeon).", "r²SCAN+rVV10 single point, 150 runs: from 11 s (10 atoms, 192 k-points) to 3.3 min (60 atoms, 32 k-points) on 16 vCPUs, summing to 2.5 h.", "r²SCAN DFPT permittivity and Born charges with their ground state (10 atoms, 60 k-points, further k-points of its own for the field's response): 35 s on 16 vCPUs (AMD EPYC).", "phonopy, phonon spectrum and thermal properties from given force constants (10 atoms): 2 s on 4 vCPUs (AMD EPYC).", "phonopy, phonon density of states from given force constants (10 atoms): 2 s on 4 vCPUs (AMD EPYC).", "phonopy, phonon dispersion from given force constants (10 atoms): 2 s on 4 vCPUs (AMD EPYC).", "Together these used 40 vCPU-hours."]}}